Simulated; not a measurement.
{"formula": "Ba7Mn8V2O10F23", "space_group": "Cmmm", "property": "band gap", "method": {"name": "HSE06, without phonons or spin–orbit coupling", "program": "dft", "known_error": "In our tests on 44 magnetic insulators of 3d metals, HSE06 missed the measured gap, mostly an edge of absorption, by 0.7 eV on average, and was usually too wide."}, "notes": ["HSE06 can hold up moments and open a false gap in a compound that is really a metal, as many with one d electron or a mixed valence are.", "Coordinates of k are in the reciprocal axes of the conventional cell.", "The remaining notes are on the crystal's structure and ground state.", "r²SCAN+U can choose the wrong magnetic order, or give one to a crystal that really has none."], "caution": "Some of these results are doubtful; see the notes after them.", "values": {"band_gap_eV": 0.84, "gap_type": "direct", "valence_top_at": "zone-boundary point k = (0, 1, 0)", "conduction_bottom_at": "zone-boundary point k = (0, 1, 0)", "least_direct_gap_eV": 0.84, "sizes_of_the_largest_moments_within_atomic_spheres_μB": {"Mn": 4.27}}, "structure": {"cell": {"a": 10.652, "b": 22.743, "c": 6.019}, "sites": [["Ba", "2a", 0, 0, 0], ["Ba", "4j", 0, 0.1286, 0.5], ["Ba", "8p", 0.202, 0.3696, 0], ["Mn", "4f", 0.25, 0.25, 0.5], ["Mn", "4h", 0.2003, 0, 0.5], ["Mn", "4i", 0, 0.2162, 0], ["Mn", "4l", 0, 0.5, 0.2635], ["V", "4j", 0, 0.368, 0.5], ["O", "4h", 0.3788, 0, 0.5], ["O", "8n", 0, 0.4122, 0.2609], ["O", "8q", 0.1325, 0.3268, 0.5], ["F", "2d", 0, 0, 0.5], ["F", "4g", 0.379, 0, 0], ["F", "4i", 0, 0.1255, 0], ["F", "4i", 0, 0.304, 0], ["F", "16r", 0.1433, 0.2052, 0.2504], ["F", "16r", 0.1672, 0.0632, 0.2642]], "relaxed_in": "r²SCAN+U (U = 1.7 eV on Mn and 1 eV on V)", "starting_structure": "a calculated one from the Open Quantum Materials Database"}, "ground_state": {"method": "r²SCAN+U", "program": "dft", "energy_above_hull_meV_per_atom": 0, "band_gap_eV": 0.0, "magnetic_order": "ferrimagnetic", "kind_of_order_is_decided_in_this_method": false}, "notes_on_the_results": {"notes": ["Both edges belong to the majority spin.", "The valence bands are as high at the zone-boundary point k = (0.5, 0.5, 0), to within 0.01 eV.", "HSE06's state is the lower of two that were found with the d or f orbitals filled differently, by 3 meV per atom.", "The structure was relaxed as a metal's, since r²SCAN+U leaves it no gap.", "The remaining notes are on the crystal's structure and ground state.", "The magnetic order is undecided, since the lowest states are too close to rank with confidence.", "The ground state's Fermi level lies about 0.2 eV above a gap of about 0.4 eV, with 1 electron between them for every 50 atoms, and about 0.8 eV below a gap of about 1.2 eV, with 3 holes between them for every 50 atoms.", "The crystal comes out as a metal with its U, which suits insulators: a U favours moments, and an order of charges or orbitals that would open a gap can be missed."]}, "run_times": {"this_property": ["HSE06 single point with band energies, 3 runs (50 atoms, 12 k-points, spin-polarised): from 2.6 min (bands at 6 k-points) to 5.3 min (bands at 7 k-points) on 32 vCPUs (Intel Xeon), summing to 13 min.", "PBEsol+U single point, 6 runs (50 atoms, 9 k-points, spin-polarised): 18 s to 1.7 min each on 4 vCPUs, summing to 5.1 min.", "PBEsol+U search for the lowest filling of the orbitals (50 atoms, 9 k-points, spin-polarised, light settings): 92 s on 16 vCPUs (AMD EPYC).", "Together these used 7.6 vCPU-hours."]}}